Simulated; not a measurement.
{"formula": "Mg2Pb", "space_group": "Fm-3m", "property": "the elastic constants, and the bulk, shear and Young's moduli", "method": {"name": "small strains, starting from the crystal as relaxed in vdW-DF-cx", "program": "VASP 6.6.1", "run_in": "vdW-DF-cx", "as_run": ["VASP strained the relaxed crystal, in vdW-DF-cx."], "in_general": "The cell is strained slightly along each independent direction, its atoms are relaxed, and the elastic constants are read from the stresses, in the ground state's own method and magnetic order. The moduli are Hill's means for a dense polycrystal at 0 K. They say how a perfect crystal gives at first, and nothing of when it yields or breaks. Our DFT code, VASP or ABINIT gives the forces and stresses, and our own scripts fit the constants to them. Outside our DFT code they also relax the atoms, and they correct VASP's stress for its cutoff."}, "notes": ["VASP strained the relaxed crystal, in vdW-DF-cx."], "values": {"bulk_modulus_in_GPa": 38, "shear_modulus_in_GPa": 26, "Young's_modulus_in_GPa": 64}, "structure": {"cell": {"a": 6.858}, "sites": [["Mg", "8c", 0.25, 0.25, 0.25], ["Pb", "4a", 0, 0, 0]], "relaxed_in": "vdW-DF-cx", "starting_structure": "a measured one from the Crystallography Open Database"}, "notes_on_the_results": {"notes": ["Elastic constants in GPa (atoms relaxed under strains of about 2%): C₁₁ = 67.2, C₁₂ = 23.1, C₄₄ = 29.3.", "A polycrystal, by Hill's mean: bulk modulus 37.8 GPa, shear modulus 26.2 GPa, Young's modulus 63.8 GPa, Poisson's ratio 0.22."]}, "run_times": {"this_calculation": ["The learned potential PET-OMat, finite-difference Hessian to precondition DFT's relaxation, 2 runs (3 atoms): 6 to 7 s each on 4 vCPUs (AMD EPYC).", "VASP, vdW-DF-cx relaxation in a fixed cell for the elastic constants, 2 runs (3 atoms, 15×15×15 k-mesh, 3 steps): 3.8 to 4.7 min each on 16 vCPUs.", "Together these used 2.3 vCPU-hours."]}}